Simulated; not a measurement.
{"subject": "A step of wet etching: the Si–O bond of Si(OH)₂F–OH, attacked in water by H₃PO₄, with 3 further water molecules", "context": "The molecule can be a dissolved product of etching. The etchant is met in hot phosphoric acid. Clusters and etchants are crossed systematically, so this needn't be a workable etch, and one step's rate isn't a film's etch rate.", "cluster_smiles": "O[Si:1](O)(F)[OH:2]", "etchant_smiles": "[OH:3]P(O)(O)=O", "numbered_atoms": "1 is the centre, 2 leaves it, and 3 or an atom like it attacks. Protons on N, O, S and halogens are free to move, so the names are of the starting forms.", "total_charge": 0, "method": {"search": "A learned potential (OrbMol-v2), with a correction for the solvent that we fitted to DFT, searched at random for the complexes, intermediates and saddles, with protons passing directly or by way of the other molecules. It kept only paths on which the named etchant breaks the named bond, though a water may bind the centre too, and which leave the cluster's other bonds whole. So an attack by another of the molecules, on another bond or on a capping group may be faster. Most of that search ran on a quicker network that we taught to copy the potential, which then refined the lowest. All structures are closed shells, so no path by way of radicals, or of the solid's own electrons and holes, was searched.", "structures_and_vibrations": "B3LYP-D4 in PySCF, in a C-PCM continuum of water with SMD's radii (but at least 2 Å for metals), then converged the lowest candidates, followed each saddle downhill to both its ends by relaxations in short steps, and gave the vibrations, by differences of its forces. Its basis is def2-SVP on H to F, and def2-TZVP on heavier atoms without the main groups' f functions, with diffuse functions on N, chalcogens and halogens. Every structure, vibration and energy here is from DFT or beyond. ", "energies": "Final energies are single points by PySCF, in the def2-TZVPD basis with density fitting, in SMD's continuum of water at 25 °C, with SMD18's radii for Br and I and at least 2 Å for each metal. Elements past Kr have def2's scalar-relativistic core potentials, and there is no other relativity, no spin–orbit coupling and no counterpoise correction. The second continuum is C-PCM, with 1.2 times the van der Waals radii (1.32 Å for H, and at least 2.4 Å for metals) and no surface tensions. The values in a vacuum are on the same structures. There most ions with two or more negative charges don't bind their last electrons, which only the basis holds in. CCSD(T) is a composite estimate of its basis limit in a vacuum, with ωB97M-V's solvation energy added: Hartree–Fock in quadruple zeta, MP2's correlation extrapolated from triple and quadruple zeta (both by PySCF), and Psi4's DLPNO-CCSD(T) less its local MP2 in triple zeta, with its normal cut-offs, but for a tight one on pairs and looser ones on triples. The bases are jun-cc-pV(n+d)Z for H, B to F and Al to Cl, cc-pwCVnZ for the d block, and aug-cc-pwCVnZ less its highest diffuse shell for the heavier p block, with core potentials from Cu on. The d block's outer cores and the heavier p block's d shells are correlated, and other cores are frozen. On 14 small reactions of ours, the local approximation was 0.014 eV (0.6% of their mean size) from canonical CCSD(T) on average, and at most 0.04 eV (3%), and bound every complex a little too weakly.", "charges_and_bond_orders": "Charges, Wiberg's bond orders (both in intrinsic atomic orbitals) and frontier levels are ωB97M-V's in SMD. Atoms are numbered by their lines in that point's own structure, and angles are in degrees.", "free_energies": "A free energy adds to each method's energy the zero-point and thermal terms of a rigid rotor and harmonic oscillator, with Grimme's free-rotor entropy for soft modes, at 1 mol/L. Each state is the lowest arrangement that was found for it, with no symmetry number or entropy of conformers, so values are for one bond. Changes of conformer and of hydrogen bonds, the moves of protons away from an intermediate's centre or within the reactants' and products' complexes, and a metal's uptake of water are all taken to be fast.", "barriers_and_rates": "The barrier is the largest rise in free energy along the path, from the separate reactants, their complex, or any intermediate that is reached before that rise's top. B3LYP-D4, with estimated thermal terms, judges which minima off the path are so reached. But where such a minimum seemed deep enough to raise the barrier, and its way in lay within about 30 kJ/mol of that top, ωB97M-V at 25 °C settles it for all methods. Every method's barrier is along the path that is lowest by ωB97M-V, which needn't be its own lowest. Rates are Eyring's, with no tunnelling or recrossing. The continuum is that of pure water at 25 °C at every temperature, which is a rough stand-in for a hot or concentrated bath, and its own entropy is counted in the energy. Bringing molecules together costs a gas's entropy here, so a barrier from the separate reactants probably grows too fast with temperature, by roughly 15 kJ/mol in 100 K, and these rates give no reliable activation energy."}, "known_errors": "These calculations missed their check against measurements, in every method. On 31 measured rates of molecules in water, ωB97M-V's barriers are 13 kJ/mol (17%) off on average, which is over a hundredfold in rate. It orders 49 of 53 clearly different pairs of molecules' rates rightly, but its differences are about as far off as the measured ones are large. Against 19 etch rates of Si, Ge and their compounds, each taken as one site's barrier, it's 27 kJ/mol (30%) off, and orders only 16 of 21 clear pairs rightly, so it doesn't predict selectivities. Its 22 activation energies are 30 kJ/mol (51%) too low on average. No molecule tested an oxidation, fluoride's attack on Si, or any bond of Si or Ge but Si–O, and nothing tested HfO₂, ZrO₂, a low-k film or any III–V compound but AlN. For Si–O bonds, ωB97M-V's barriers are 13 kJ/mol (19%) too high on average for four methylsiloxanes with H₃O⁺ and OH⁻, but 30 (30%) too low against six etch rates of silica. In our own tests, three new searches in place of the one, with an earlier and less thorough way of following them up, moved 102 barriers by 4 kJ/mol (6%) on average, 13 of them by over 10, and by at most 26. Converging and vibrating the structures again in a triple-zeta basis on every atom moved 21 smaller cases' barriers by 1.2 kJ/mol (1.4%) on average, and by at most 4. The forces leave out the grid's response. Adding it, on a finer grid, moved 34 structures' free energies by 0.3 kJ/mol on average (0.4% of a typical barrier), and by at most 3.", "separate_reactants": {"about": "The zero of every level is the cluster alone at 1 mol/L, and the etchant together with its waters at 1 mol/L, each in the continuum.", "cluster": {"centre": "Si2", "centre's_charge": 2.03, "centre's_neighbours": [{"atoms": "Si2–O4", "group": "OH, which leaves", "length_ang": 1.617, "bond_order": 0.77, "charge": -0.91, "hydrogen_bonds_accepted": 0}, {"atoms": "Si2–O1", "group": "OH", "length_ang": 1.621, "bond_order": 0.77, "charge": -0.91, "hydrogen_bonds_accepted": 0, "angle_from_the_leaving_atom": 104}, {"atoms": "Si2–O3", "group": "OH", "length_ang": 1.624, "bond_order": 0.77, "charge": -0.92, "hydrogen_bonds_accepted": 0, "angle_from_the_leaving_atom": 110}, {"atoms": "Si2–F5", "group": "F", "length_ang": 1.612, "bond_order": 0.62, "charge": -0.59, "hydrogen_bonds_accepted": 0, "angle_from_the_leaving_atom": 111}], "highest_filled_eV": -11.903, "lowest_empty_eV": 0.567}, "etchant_with_its_waters": {"molecules": "H₃PO₄ + 3 H₂O", "highest_filled_eV": -11.023, "imaginary_modes_counted_as_real_per_cm": ["14i"]}}, "mechanism": "associative: the centre takes a new group, and the bond breaks afterwards", "lowest_path_found": [{"point": "the reactants' complex", "molecules": "SiH₃O₃F + H₃PO₄ + 3 H₂O", "free_energy_at_25_C_kJ_per_mol": {"ωB97M-V": 15.7, "PBE0-D3(BJ)": 7.0, "r²SCAN-D4": 5.8, "LC-ωPBE-D3(BJ)": 15.6, "ωB97M-V in C-PCM": 10.1}, "energy_without_thermal_terms_by_ωB97M-V_kJ_per_mol": -52.0, "centre": "Si2", "centre's_charge": 2.01, "centre's_neighbours": [{"atoms": "Si2–O5", "group": "OH, which leaves", "length_ang": 1.612, "bond_order": 0.8, "charge": -0.94, "hydrogen_bonds_accepted": 0}, {"atoms": "Si2–O1", "group": "OH", "length_ang": 1.64, "bond_order": 0.72, "charge": -0.89, "hydrogen_bonds_accepted": 1, "angle_from_the_leaving_atom": 108}, {"atoms": "Si2–O3", "group": "OH", "length_ang": 1.615, "bond_order": 0.8, "charge": -0.94, "hydrogen_bonds_accepted": 0, "angle_from_the_leaving_atom": 117}, {"atoms": "Si2–F4", "group": "F", "length_ang": 1.607, "bond_order": 0.62, "charge": -0.59, "hydrogen_bonds_accepted": 0, "angle_from_the_leaving_atom": 106}]}, {"point": "saddle 1", "what": "Between the two ends of its descents, Si2–O10 forms.", "unstable_mode_per_cm": "134i", "that_mode_mostly_changes": ["Si2–O10"], "free_energy_at_25_C_kJ_per_mol": {"ωB97M-V": 34.9, "PBE0-D3(BJ)": 35.9, "r²SCAN-D4": 31.4, "LC-ωPBE-D3(BJ)": 39.1, "ωB97M-V in C-PCM": 31.3}, "energy_without_thermal_terms_by_ωB97M-V_kJ_per_mol": -35.0, "centre": "Si2", "centre's_charge": 1.95, "centre's_neighbours": [{"atoms": "Si2–O5", "group": "OH, which leaves", "length_ang": 1.645, "bond_order": 0.74, "charge": -0.92, "hydrogen_bonds_accepted": 0}, {"atoms": "Si2–O1", "group": "OH", "length_ang": 1.663, "bond_order": 0.69, "charge": -0.88, "hydrogen_bonds_accepted": 1, "angle_from_the_leaving_atom": 118}, {"atoms": "Si2–O3", "group": "OH", "length_ang": 1.63, "bond_order": 0.77, "charge": -0.93, "hydrogen_bonds_accepted": 0, "angle_from_the_leaving_atom": 121}, {"atoms": "Si2–F4", "group": "F", "length_ang": 1.653, "bond_order": 0.55, "charge": -0.63, "hydrogen_bonds_accepted": 0, "angle_from_the_leaving_atom": 95}, {"atoms": "Si2–O10", "group": "O(P)", "length_ang": 2.213, "bond_order": 0.24, "charge": -1.01, "hydrogen_bonds_accepted": 0, "angle_from_the_leaving_atom": 81}]}, {"point": "intermediate 1", "what": "an adduct", "molecules": "SiH₆PO₇F + 3 H₂O", "free_energy_at_25_C_kJ_per_mol": {"ωB97M-V": 24.6, "PBE0-D3(BJ)": 18.0, "r²SCAN-D4": 13.7, "LC-ωPBE-D3(BJ)": 21.0, "ωB97M-V in C-PCM": 12.4}, "energy_without_thermal_terms_by_ωB97M-V_kJ_per_mol": -46.4, "centre": "Si2", "centre's_charge": 1.93, "centre's_neighbours": [{"atoms": "Si2–O5", "group": "OH, which leaves", "length_ang": 1.681, "bond_order": 0.67, "charge": -0.87, "hydrogen_bonds_accepted": 1}, {"atoms": "Si2–O1", "group": "OH", "length_ang": 1.675, "bond_order": 0.69, "charge": -0.88, "hydrogen_bonds_accepted": 1, "angle_from_the_leaving_atom": 119}, {"atoms": "Si2–O3", "group": "OH", "length_ang": 1.67, "bond_order": 0.69, "charge": -0.88, "hydrogen_bonds_accepted": 1, "angle_from_the_leaving_atom": 120}, {"atoms": "Si2–F4", "group": "F", "length_ang": 1.71, "bond_order": 0.51, "charge": -0.65, "hydrogen_bonds_accepted": 0, "angle_from_the_leaving_atom": 92}, {"atoms": "Si2–O6", "group": "O(P)", "length_ang": 1.816, "bond_order": 0.46, "charge": -0.97, "hydrogen_bonds_accepted": 0, "angle_from_the_leaving_atom": 88}]}, {"point": "saddle 2", "what": "Between the two ends of its descents, H19 moves from O9 to O5.", "unstable_mode_per_cm": "831i", "that_mode_mostly_changes": ["O9–H19", "O5–H19"], "free_energy_at_25_C_kJ_per_mol": {"ωB97M-V": 31.3, "PBE0-D3(BJ)": 25.5, "r²SCAN-D4": 18.7, "LC-ωPBE-D3(BJ)": 26.8, "ωB97M-V in C-PCM": 19.8}, "energy_without_thermal_terms_by_ωB97M-V_kJ_per_mol": -28.2, "note": "By ωB97M-V, with the thermal terms, it lies under a neighbouring minimum, and so is no barrier from that side.", "centre": "Si2", "centre's_charge": 1.94, "centre's_neighbours": [{"atoms": "Si2–O5", "group": "OH₂, which leaves", "length_ang": 1.702, "bond_order": 0.61, "charge": -0.8, "hydrogen_bonds_accepted": 0}, {"atoms": "Si2–O1", "group": "OH", "length_ang": 1.672, "bond_order": 0.7, "charge": -0.88, "hydrogen_bonds_accepted": 1, "angle_from_the_leaving_atom": 118}, {"atoms": "Si2–O3", "group": "OH", "length_ang": 1.672, "bond_order": 0.7, "charge": -0.88, "hydrogen_bonds_accepted": 1, "angle_from_the_leaving_atom": 118}, {"atoms": "Si2–F4", "group": "F", "length_ang": 1.696, "bond_order": 0.52, "charge": -0.64, "hydrogen_bonds_accepted": 0, "angle_from_the_leaving_atom": 91}, {"atoms": "Si2–O10", "group": "O(P)", "length_ang": 1.792, "bond_order": 0.48, "charge": -0.99, "hydrogen_bonds_accepted": 0, "angle_from_the_leaving_atom": 89}], "other_changing_bonds": [{"atoms": "O5–H19", "length_ang": 1.209, "bond_order": 0.41}, {"atoms": "O9–H19", "length_ang": 1.21, "bond_order": 0.41}]}, {"point": "intermediate 2", "what": "an adduct", "molecules": "SiH₆PO₇F + 3 H₂O", "free_energy_at_25_C_kJ_per_mol": {"ωB97M-V": 32.9, "PBE0-D3(BJ)": 33.4, "r²SCAN-D4": 28.7, "LC-ωPBE-D3(BJ)": 33.5, "ωB97M-V in C-PCM": 33.8}, "energy_without_thermal_terms_by_ωB97M-V_kJ_per_mol": -42.8, "centre": "Si2", "centre's_charge": 1.94, "centre's_neighbours": [{"atoms": "Si2–O5", "group": "OH₂, which leaves", "length_ang": 1.913, "bond_order": 0.39, "charge": -0.72, "hydrogen_bonds_accepted": 0}, {"atoms": "Si2–O1", "group": "OH", "length_ang": 1.647, "bond_order": 0.75, "charge": -0.91, "hydrogen_bonds_accepted": 0, "angle_from_the_leaving_atom": 89}, {"atoms": "Si2–O3", "group": "OH", "length_ang": 1.652, "bond_order": 0.74, "charge": -0.91, "hydrogen_bonds_accepted": 0, "angle_from_the_leaving_atom": 85}, {"atoms": "Si2–F4", "group": "F", "length_ang": 1.698, "bond_order": 0.51, "charge": -0.61, "hydrogen_bonds_accepted": 1, "angle_from_the_leaving_atom": 179}, {"atoms": "Si2–O10", "group": "O(P)", "length_ang": 1.678, "bond_order": 0.61, "charge": -0.98, "hydrogen_bonds_accepted": 0, "angle_from_the_leaving_atom": 89}]}, {"point": "saddle 3", "what": "Between the two ends of its descents, Si2–O5 breaks.", "unstable_mode_per_cm": "143i", "that_mode_mostly_changes": ["Si2–O5"], "free_energy_at_25_C_kJ_per_mol": {"ωB97M-V": 41.6, "PBE0-D3(BJ)": 42.4, "r²SCAN-D4": 37.5, "LC-ωPBE-D3(BJ)": 46.6, "ωB97M-V in C-PCM": 38.8}, "energy_without_thermal_terms_by_ωB97M-V_kJ_per_mol": -31.4, "centre": "Si2", "centre's_charge": 1.98, "centre's_neighbours": [{"atoms": "Si2–O5", "group": "OH₂, which leaves", "length_ang": 2.378, "bond_order": 0.18, "charge": -0.75, "hydrogen_bonds_accepted": 0}, {"atoms": "Si2–O1", "group": "OH", "length_ang": 1.623, "bond_order": 0.79, "charge": -0.9, "hydrogen_bonds_accepted": 0, "angle_from_the_leaving_atom": 80}, {"atoms": "Si2–O3", "group": "OH", "length_ang": 1.638, "bond_order": 0.75, "charge": -0.89, "hydrogen_bonds_accepted": 1, "angle_from_the_leaving_atom": 80}, {"atoms": "Si2–F4", "group": "F", "length_ang": 1.641, "bond_order": 0.57, "charge": -0.59, "hydrogen_bonds_accepted": 1, "angle_from_the_leaving_atom": 178}, {"atoms": "Si2–O10", "group": "O(P)", "length_ang": 1.641, "bond_order": 0.67, "charge": -0.98, "hydrogen_bonds_accepted": 0, "angle_from_the_leaving_atom": 81}]}, {"point": "the products' complex", "molecules": "SiH₄PO₆F + 4 H₂O", "free_energy_at_25_C_kJ_per_mol": {"ωB97M-V": 16.5, "PBE0-D3(BJ)": 7.0, "r²SCAN-D4": 6.8, "LC-ωPBE-D3(BJ)": 15.2, "ωB97M-V in C-PCM": 10.2}, "energy_without_thermal_terms_by_ωB97M-V_kJ_per_mol": -48.7, "centre": "Si2", "centre's_charge": 2.02, "centre's_neighbours": [{"atoms": "Si2–O5", "group": "OH₂, which leaves", "length_ang": 3.667, "bond_order": 0, "charge": -0.73, "hydrogen_bonds_accepted": 2}, {"atoms": "Si2–O1", "group": "OH", "length_ang": 1.599, "bond_order": 0.84, "charge": -0.93, "hydrogen_bonds_accepted": 0}, {"atoms": "Si2–O3", "group": "OH", "length_ang": 1.627, "bond_order": 0.75, "charge": -0.89, "hydrogen_bonds_accepted": 1}, {"atoms": "Si2–F4", "group": "F", "length_ang": 1.601, "bond_order": 0.63, "charge": -0.58, "hydrogen_bonds_accepted": 0}, {"atoms": "Si2–O10", "group": "O(P)", "length_ang": 1.638, "bond_order": 0.68, "charge": -0.98, "hydrogen_bonds_accepted": 0}]}], "barrier": {"at_25_C_kJ_per_mol": {"ωB97M-V": 41.6, "PBE0-D3(BJ)": 42.4, "r²SCAN-D4": 37.5, "LC-ωPBE-D3(BJ)": 46.6, "ωB97M-V in C-PCM": 38.8}, "range_over_the_methods_kJ_per_mol": 9.1, "that_range_as_percent_of_ωB97M-V's_barrier": 22, "by_ωB97M-V_it_runs": "from the separate reactants to saddle 3", "its_parts_by_ωB97M-V_kJ_per_mol": {"energy_in_a_vacuum": -138.1, "the_continuum": 106.7, "zero_point_energy": 14.1, "thermal_enthalpy": -4.4, "minus_T_times_entropy": 63.3}, "the_same_rise_by_the_structures'_B3LYP-D4_kJ_per_mol": 35.5}, "rates": [{"celsius": 25, "barrier_by_ωB97M-V_kJ_per_mol": 41.6, "log10_of_the_rate_per_second_with_1_mol_per_L_of_etchant": {"ωB97M-V": 5.5, "PBE0-D3(BJ)": 5.4, "r²SCAN-D4": 6.2, "LC-ωPBE-D3(BJ)": 4.6, "ωB97M-V in C-PCM": 6.0}, "log10_of_the_dilute_rate_constant_from_the_separate_reactants_by_ωB97M-V_L_per_mol_s": 5.5}, {"celsius": 80, "barrier_by_ωB97M-V_kJ_per_mol": 53.0, "log10_of_the_rate_per_second_with_1_mol_per_L_of_etchant": {"ωB97M-V": 5.0, "PBE0-D3(BJ)": 4.9, "r²SCAN-D4": 5.6, "LC-ωPBE-D3(BJ)": 4.3, "ωB97M-V in C-PCM": 5.4}}, {"celsius": 160, "barrier_by_ωB97M-V_kJ_per_mol": 69.6, "log10_of_the_rate_per_second_with_1_mol_per_L_of_etchant": {"ωB97M-V": 4.6, "PBE0-D3(BJ)": 4.5, "r²SCAN-D4": 5.1, "LC-ωPBE-D3(BJ)": 4.0, "ωB97M-V in C-PCM": 4.9}}], "net_reaction": {"about": "That bond's reaction with the neutral reagent, between separate molecules in the continuum with no explicit water, each at 1 mol/L but for water, which is pure. Against eight measured equilibria, ωB97M-V's net reactions are 28 kJ/mol (109%) too favourable for the four in which HF replaces a borate's OH, and 6 (47%) off on average for the rest.", "smiles": "O=P(O)(O)O + O[Si](O)(O)F >> O + O=P(O)(O)O[Si](O)(O)F", "free_energy_at_25_C_kJ_per_mol": {"ωB97M-V": 13.5, "PBE0-D3(BJ)": 13.1, "r²SCAN-D4": 14.4, "LC-ωPBE-D3(BJ)": 11.4, "CCSD(T)": 11.7, "ωB97M-V in C-PCM": 14.5}, "energy_without_thermal_terms_by_ωB97M-V_kJ_per_mol": -4.9}, "other_saddles_or_held_points": {"about": "These are the structures' own B3LYP-D4 energies, with no thermal terms, above the reactants' complex. None is on the paths above.", "list": [{"between": ["the products' complex", "intermediate 1"], "is_a_saddle": true, "energy_kJ_per_mol": 53.3, "changing_bonds_ang": ["Si–O 1.83", "O–H 1.27", "O–H 1.15"]}]}, "starts_in_the_search": 10665, "series": ["Si–OH, with OH or F on the centre, in which what changes is the number of F groups on the centre", "Si(OH)₂F–OH with each etchant"], "structures_ang": {"the separate cluster": ["O -1.087 -1.129 0.441", "Si -0.142 0.113 -0.001", "O 1.451 -0.195 -0.054", "O -0.678 0.520 -1.471", "F -0.366 1.325 1.038", "H -0.945 -1.585 1.284", "H 1.980 -0.239 0.757", "H -0.212 1.190 -1.994"], "the reactants' complex": ["O -1.999 -1.075 -1.366", "Si -1.845 -1.646 0.164", "O -2.429 -0.627 1.272", "F -2.759 -2.961 0.300", "O -0.327 -2.153 0.359", "O 1.766 0.534 -2.171", "P 1.584 0.815 -0.654", "O 0.233 1.600 -0.541", "O 2.776 1.783 -0.269", "O 1.658 -0.373 0.244", "O -0.004 -0.931 -3.250", "O -0.864 1.481 1.811", "O 1.158 0.144 2.926", "H -2.768 -0.533 -1.605", "H -1.919 0.195 1.501", "H 0.427 -1.505 0.306", "H 1.052 -0.075 -2.616", "H -0.196 1.623 0.380", "H 2.820 2.620 -0.766", "H -0.736 -1.031 -2.595", "H 0.326 -1.830 -3.408", "H -0.137 1.095 2.375", "H -1.175 2.287 2.251", "H 1.880 0.650 3.330", "H 1.477 -0.088 2.024"], "saddle 1": ["O -1.690 -1.155 -1.583", "Si -1.450 -1.769 -0.056", "O -1.868 -0.834 1.213", "F -2.780 -2.749 0.000", "O -0.358 -2.987 0.118", "O 1.466 0.685 -2.134", "P 0.976 0.704 -0.664", "O -0.084 1.867 -0.578", "O 2.262 1.146 0.120", "O 0.420 -0.588 -0.153", "O 0.114 -0.887 -3.590", "O -0.858 1.648 1.922", "O 1.796 1.540 2.692", "H -2.545 -1.398 -1.972", "H -1.389 -0.007 1.434", "H 0.563 -2.687 0.116", "H 0.956 0.042 -2.771", "H -0.500 1.923 0.337", "H 2.131 1.289 1.109", "H -0.578 -1.102 -2.915", "H 0.576 -1.721 -3.769", "H -1.458 2.232 2.411", "H 0.014 1.683 2.379", "H 2.059 0.802 3.266", "H 2.226 2.325 3.068"], "intermediate 1": ["O 2.176 1.033 -0.911", "Si 0.680 0.457 -1.397", "O 0.517 -1.132 -1.886", "F 0.925 0.997 -3.001", "O -0.678 1.433 -1.226", "O 0.409 -0.131 0.300", "P -0.245 0.312 1.602", "O -1.263 1.460 1.268", "O 0.793 0.807 2.634", "O -0.981 -0.832 2.318", "O -1.408 -2.908 -1.092", "O 2.772 1.935 1.566", "O -2.735 -2.039 1.044", "H 2.684 1.453 -1.621", "H 0.627 -1.257 -2.841", "H -0.882 2.016 -1.972", "H -0.952 -3.738 -0.884", "H -1.229 1.658 0.278", "H 1.616 1.321 2.238", "H -2.271 -2.365 0.217", "H -0.691 -2.274 -1.339", "H 2.705 2.903 1.572", "H 2.625 1.661 0.622", "H -1.757 -1.324 1.776", "H -3.437 -1.443 0.738"], "saddle 2": ["O -1.651 0.187 1.473", "Si -0.948 -0.652 0.209", "O -1.649 -0.776 -1.304", "F -1.588 -2.136 0.723", "O 0.635 -1.243 0.413", "O 1.251 2.008 -2.024", "P 1.125 1.524 -0.549", "O 1.260 2.811 0.316", "O 2.183 0.475 -0.194", "O -0.261 0.911 -0.332", "O -0.290 2.476 2.350", "O 1.204 -3.675 1.168", "O -0.244 0.433 -3.412", "H -2.166 -0.357 2.088", "H -2.162 -1.584 -1.453", "H 0.835 -2.182 0.720", "H 0.693 1.420 -2.661", "H 0.680 2.758 1.167", "H 1.548 -0.497 0.147", "H -0.921 3.201 2.475", "H -0.836 1.694 2.089", "H 0.811 -3.901 2.027", "H 2.160 -3.790 1.295", "H -0.809 -0.002 -2.727", "H -0.860 0.896 -4.001"], "intermediate 2": ["O -1.084 2.486 1.084", "Si -0.429 1.475 -0.038", "O 0.771 1.870 -1.103", "F -1.678 1.813 -1.137", "O 1.006 1.104 1.171", "O 0.740 -1.613 -1.120", "P -0.520 -1.616 -0.172", "O -1.664 -2.213 -1.051", "O -0.322 -2.369 1.092", "O -0.916 -0.127 0.081", "O -2.789 -0.375 -2.483", "O 0.406 -0.590 3.060", "O 2.873 -0.434 -0.046", "H -0.573 2.629 1.894", "H 0.461 2.132 -1.982", "H 1.784 0.654 0.748", "H 1.586 -1.251 -0.724", "H -2.114 -1.536 -1.672", "H 0.761 0.518 1.965", "H -2.501 -0.355 -3.409", "H -2.439 0.450 -2.086", "H 0.088 -1.315 2.467", "H -0.358 -0.346 3.605", "H 3.436 -0.963 0.543", "H 3.475 -0.027 -0.689"], "saddle 3": ["O -0.723 2.677 1.307", "Si -0.177 1.601 0.221", "O 1.389 1.584 -0.259", "F -0.884 2.251 -1.111", "O 0.853 0.745 2.186", "O 0.025 -1.353 -1.519", "P -1.082 -1.275 -0.412", "O -2.440 -1.248 -1.173", "O -1.035 -2.357 0.600", "O -0.916 0.136 0.281", "O -2.816 0.827 -2.646", "O 1.334 -1.934 1.931", "O 2.380 -1.105 -0.499", "H -0.499 2.505 2.234", "H 1.574 2.004 -1.114", "H 1.713 1.161 2.350", "H 0.989 -1.318 -1.166", "H -2.596 -0.447 -1.793", "H 1.043 -0.227 2.152", "H -2.184 1.471 -2.276", "H -2.535 0.693 -3.565", "H 0.471 -2.259 1.579", "H 1.579 -2.518 2.664", "H 2.323 -0.137 -0.369", "H 2.213 -1.477 0.397"], "the products' complex": ["O 0.099 2.254 0.190", "Si -1.055 1.403 -0.517", "O -0.991 1.499 -2.141", "F -2.507 1.940 -0.109", "O 1.393 1.202 2.205", "O 0.989 -1.246 -0.957", "P -0.371 -1.564 -0.264", "O -1.223 -2.314 -1.331", "O -0.293 -2.306 1.015", "O -1.087 -0.161 -0.034", "O -1.675 -0.925 -3.453", "O -0.058 -0.768 3.280", "O 2.862 -0.276 0.459", "H 0.584 1.903 1.000", "H -0.215 1.887 -2.576", "H 0.840 0.516 2.678", "H 1.750 -0.849 -0.376", "H -1.420 -1.799 -2.196", "H 1.770 1.778 2.888", "H -1.502 -0.009 -3.147", "H -2.610 -0.936 -3.712", "H -0.949 -0.493 3.546", "H -0.192 -1.354 2.496", "H 2.431 0.311 1.131", "H 3.427 0.307 -0.073"]}, "run_times": ["search by a learned potential (OrbMol-v2) plus a model of solvation (25 atoms): 794 s on 32 vCPUs (AMD EPYC).", "convergence of saddles, with the descents to their ends, by B3LYP-D4 in C-PCM water, in PySCF, 6 runs (25 atoms): 571 to 1,146 s each on 8 vCPUs (AMD EPYC).", "relaxation of the lowest candidates by B3LYP-D4 in C-PCM water, in PySCF, 5 runs (25 atoms): 195 to 572 s each on 8 vCPUs (AMD EPYC).", "vibrations by B3LYP-D4 in C-PCM water, in PySCF, 11 runs (13 to 25 atoms): 157 to 989 s each on 16 vCPUs (AMD EPYC, Intel Xeon).", "def2-TZVPD single points in PySCF, in four functionals in SMD water, and in ωB97M-V also in C-PCM and a vacuum, 17 runs (3 to 25 atoms): 18 to 1,374 s each on 4 vCPUs (AMD EPYC, Intel Xeon).", "search by a learned potential (OrbMol-v2) plus a model of solvation, 3 runs (3 to 8 atoms): 10 to 161 s each on 4 vCPUs (AMD EPYC).", "relaxation of the lowest candidates by B3LYP-D4 in C-PCM water, in PySCF, 6 runs (3 to 17 atoms): 17 to 359 s each on 4 vCPUs (AMD EPYC, Intel Xeon).", "vibrations by B3LYP-D4 in C-PCM water, in PySCF, 3 runs (3 to 8 atoms): 7 to 79 s each on 4 vCPUs (AMD EPYC).", "search by a learned potential (OrbMol-v2) plus a model of solvation, 3 runs (13 to 17 atoms): 104 to 428 s each on 16 vCPUs (AMD EPYC, Intel Xeon)."]}